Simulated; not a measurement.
{"series": "Guests making the same hops into vacancies of amorphous TaN, in which only the guest changes", "guest": "Cu", "host": "amorphous TaN", "what": "One Cu atom on a site of Ta, hopping into a vacancy of that site's element beside it. A real glass needn't diffuse by vacancies, which can close up, above all when it's warm.", "method": "Plane-wave PAW DFT in our DFT code, in neutral cells at the host's own lattice, with a Gaussian smearing of 0.1 eV and no vibrational terms. r²SCAN relaxed the atoms to about 0.025 eV/Å, and ran climbing-image elastic bands to 0.06, at the one k-point (¼, ¼, ¼) and without the program's default test that a top has only one unstable direction. Its energies are single points with a search for lower electronic states, on a shifted 2×2×2 mesh, with a smooth cutoff centred on 510 eV, and are extrapolated to no smearing. PBEsol and RPBE have the same structures, scaled to the host's volume in that functional, with no relaxation or search of their own, so a very low barrier can come out negative. They start from r²SCAN's state, or for a foreign guest from V to Ni afresh, with a moment on it.", "search": "The learned potential PET-MAD-S 1.6 tried 24 random vacancies, each with up to three of its nearest like atoms. 23 stayed open at both ends of a hop with a barrier, and each took its easiest such hop. r²SCAN ran 12 of them for the host's own atom, and these are among those that it confirmed. So they aren't a fair sample of all its sites, and probably favour that atom over a guest. A guest starts from that atom's band. The potential also relaxed three bowed paths for it, and r²SCAN ran the lowest that went another way, if that was about as low. Other neighbours' hops, and the vacancy's way back round the guest, weren't tried.", "definitions": "The substitution energy is that of exchanging a host atom for the guest, with both elements as reservoirs. It and the binding count from any lower state to which the host relaxed once its atom was put back (host_settled_by_eV). A vacancy's formation energy is against its own element too. The binding is positive where the guest makes the vacancy cheaper to form. The barrier is the path's top over its start. The activation over the host's own atom is the guest's barrier, less that atom's on the same hop and less the binding. An element's reference is its crystal, relaxed in each functional: face-centred cubic Cu; body-centred cubic Ta. A rate is (kT/h) exp(−barrier/kT), with that prefactor assumed, for a guest that is already at the start. It ignores the hop back, and so is no rate of diffusion. Neighbours lie within 0.45 Å of the sum of the two covalent radii. Charges and volumes are Bader's, and are null where the program warned of unstable basins at or beside the guest, and for Be, whose charges proved erratic. Moments are Hirshfeld's, and in a host that is otherwise no magnet a small one on the cell alone may be an artefact. atoms_near lists those within 3.6 Å of the guest, by their x, y and z from it in Å. band is at the one k-point, and gives each image's distance of the guest from its start in Å, and its energy in eV. Of the other bands, an unfinished one was usually stopped as too high, so its top is no saddle, and one to no well ends under 0.05 eV below its top. band's_warnings are the program's own codes. estimated_change_at_a_relaxed_volume_eV comes from the pressures and the bulk modulus, and isn't included in any value.", "lab_check": "This sort of host hasn't been checked. In metallic glasses, changes between guests in the main method's mean activation over the host's own atom missed those in measured activation energies of diffusion by 105% of their size.", "known_errors": "Sites differ, and one guest's barriers in one host scatter by a median 60% of their mean. A missed path leaves a barrier too high. Twice as many bowed paths from another seed moved 48 barriers by a mean of 0.000 eV (0.0% of their mean size). Going from the one k-point to the mesh moved 1309 barriers of voids and vacancies by a mean of 0.05 eV (5% of their mean size), and a 3×3×3 mesh then moved 16 voids' barriers by a mean of 0.02 eV (1% of their mean size). VASP's r²SCAN, on the same structures, differed from 23 barriers by a mean of 0.005 eV (0.5% of their mean size). The test of a top's order left 13 voids' barriers unchanged, 12 of them in metallic glasses. Three more, in trial cells of nitrides, gave no comparison, as the repeat found a lower start. No larger cell was tried.", "the_host": {"cells": "3 periodic cells with no surface, chosen from four or five for a low energy and no strong Bragg peak, though so small a cell can be partly ordered or demixed. Learned potentials quenched them from the melt (NEP89, under 1 GPa, at about 600 K/ps; PET-MAD-S 1.6 at about 300 K/ps), with springs to keep hot anions from pairing. The learned PET-MAD-S 1.6 annealed each briefly and kept whichever of 430 or more local disturbances, swaps of unlike atoms among them, lowered it, and r²SCAN relaxed it to about zero stress. Such a glass can still settle further, and a deposited film can be more porous, less pure or crystalline.", "atoms_in_a_cell": {"N": 56, "Ta": 56}, "in_r²SCAN_without_spin": {"density_g_cm3": 13.41, "one_cell's_rough_bulk_modulus_GPa": 250, "states_at_the_Fermi_level_per_eV_and_atom": 0.26, "mean_Bader_charges_e": {"N": -1.7, "Ta": 1.7}}}, "over_the_hops": {"on_Ta_sites": {"substitution_energy_eV": {"count": 4, "mean": {"r²SCAN": 2.21, "PBEsol": 2.48, "RPBE": 1.99}, "r²SCAN's_range": [1.51, 2.62], "r²SCAN's_standard_error": 0.25, "methods'_agreement_beyond_0.05_eV": {"on_each_member's_sign": {"agree": 4, "disagree": 0}, "on_each_pair's_order": {"agree": 4, "disagree": 0, "too_close_to_tell": 2}}}, "binding_to_the_vacancy_eV": null, "barrier_eV": null, "activation_over_the_host's_own_atom_eV": null}}, "hops": [{"hop": 1, "cell": 1, "between_sites_of": "Ta", "no_barrier": "The guest hardly rests at its start, as its path rises by under 0.05 eV, on the band or in the single points.", "no_binding": "The guest's places with and without the vacancy are 1.4 Å apart, so the difference between two sites might count as binding.", "doubts": ["At the start, the guest lies over 1 Å from its place in the hop of the host's own atom."], "substitution_energy_eV": {"r²SCAN": 2.62, "PBEsol": 2.8, "RPBE": 2.41}, "barrier_of_the_host's_own_atom_eV": {"r²SCAN": 1.26, "PBEsol": 1.33, "RPBE": 1.25}, "vacancy's_formation_energy_with_no_guest_eV": {"r²SCAN": 1.42, "PBEsol": 1.67, "RPBE": 1.04}, "in_r²SCAN": {"with_no_vacancy": {"distance_from_the_site_Å": 0.3, "neighbours": {"N": {"count": 4, "shortest_Å": 2.03, "mean_Å": 2.14}, "Ta": {"count": 7, "shortest_Å": 2.66, "mean_Å": 3.01}}, "charge_e": 0.57, "volume_Å³": 10.9, "moment_μB": 0.0}, "at_the_start": {"neighbours": {"N": {"count": 2, "shortest_Å": 1.82, "mean_Å": 1.84}, "Ta": {"count": 6, "shortest_Å": 2.74, "mean_Å": 3.09}}, "charge_e": 0.52, "volume_Å³": 16.1, "moment_μB": 0.0, "atoms_near": "N -0.36 -1.44 -1.05; N 0.10 1.00 1.57; Ta -1.33 -0.30 2.38; Ta 1.67 2.25 0.84; N -0.30 -2.10 2.08; Ta -1.67 -2.50 0.25; Ta -1.17 2.60 1.32; N 0.12 3.13 -0.44; N 2.98 0.54 0.92; N 2.39 -2.27 -0.16; Ta -1.69 -1.21 -2.56; Ta 0.99 -2.84 -1.55; N -2.82 1.10 1.85; N -3.06 -1.55 -0.91; N 2.88 0.81 -1.96"}}}, {"hop": 2, "cell": 2, "between_sites_of": "Ta", "no_barrier": "From both sites the guest relaxed to within 1 Å of one place, so it makes no hop between them.", "no_binding": "The guest's places with and without the vacancy are 1.5 Å apart, so the difference between two sites might count as binding.", "doubts": ["At the start, the guest lies over 1 Å from its place in the hop of the host's own atom."], "substitution_energy_eV": {"r²SCAN": 2.49, "PBEsol": 2.78, "RPBE": 2.45}, "barrier_of_the_host's_own_atom_eV": {"r²SCAN": 1.63, "RPBE": 1.68}, "vacancy's_formation_energy_with_no_guest_eV": {"r²SCAN": 2.39, "PBEsol": 2.97, "RPBE": 1.88}, "in_r²SCAN": {"with_no_vacancy": {"distance_from_the_site_Å": 0.6, "neighbours": {"N": {"count": 3, "shortest_Å": 1.94, "mean_Å": 1.94}, "Ta": {"count": 7, "shortest_Å": 2.73, "mean_Å": 3.0}}, "charge_e": 0.67, "volume_Å³": 10.4, "moment_μB": 0.0}, "at_the_start": {"neighbours": {"N": {"count": 3, "shortest_Å": 1.94, "mean_Å": 2.01}, "Ta": {"count": 5, "shortest_Å": 2.93, "mean_Å": 3.06}}, "charge_e": 0.68, "volume_Å³": 13.1, "moment_μB": 0.0, "atoms_near": "N 0.24 1.65 -0.99; N 0.89 -1.68 0.43; N -1.88 0.47 0.93; Ta -1.32 2.36 1.13; Ta 2.02 -1.78 -1.16; N 1.38 0.46 2.58; Ta 2.15 1.22 -1.73; N 0.22 -2.24 -2.07; Ta -0.67 -2.98 -0.23; N 3.01 1.14 0.33; Ta 2.81 -0.74 1.66; N -1.47 -2.58 1.67; N -0.63 0.00 -3.45; N 0.57 2.99 1.77; N -3.15 -0.24 -1.56; Ta 1.00 3.44 -0.32"}}}, {"hop": 3, "cell": 2, "between_sites_of": "Ta", "no_barrier": "From both sites the guest relaxed to within 1 Å of one place, so it makes no hop between them.", "no_binding": "The guest's places with and without the vacancy are 2.4 Å apart, so the difference between two sites would count as binding.", "doubts": ["At the start, the guest lies over 1 Å from its place in the hop of the host's own atom."], "substitution_energy_eV": {"r²SCAN": 2.22, "PBEsol": 2.73, "RPBE": 1.93}, "barrier_of_the_host's_own_atom_eV": {"r²SCAN": 1.21, "PBEsol": 1.28, "RPBE": 1.1}, "vacancy's_formation_energy_with_no_guest_eV": {"r²SCAN": 2.35, "PBEsol": 2.76, "RPBE": 1.87}, "in_r²SCAN": {"with_no_vacancy": {"distance_from_the_site_Å": 0.6, "neighbours": {"N": {"count": 3, "shortest_Å": 1.89, "mean_Å": 1.98}, "Ta": {"count": 8, "shortest_Å": 2.73, "mean_Å": 3.04}}, "charge_e": 0.52, "volume_Å³": 11.4, "moment_μB": 0.0}, "at_the_start": {"neighbours": {"N": {"count": 3, "shortest_Å": 1.96, "mean_Å": 1.99}, "Ta": {"count": 7, "shortest_Å": 2.64, "mean_Å": 3.16}}, "charge_e": 0.65, "volume_Å³": 12.5, "moment_μB": 0.0, "atoms_near": "N 0.63 1.17 1.45; N 0.31 -1.96 0.17; N -0.87 -0.43 -1.77; Ta -0.78 2.40 0.77; N -2.12 0.80 1.40; Ta -1.50 1.43 -2.02; Ta -0.65 -2.44 -1.66; N 2.81 -0.67 0.93; Ta 1.85 -2.46 1.36; Ta 0.59 -0.10 -3.32; Ta 1.01 2.98 -1.34; Ta -1.04 -2.90 1.50; N 2.78 1.97 -0.61; N -2.66 2.28 -0.67"}}}, {"hop": 4, "cell": 3, "between_sites_of": "Ta", "no_barrier": "The guest hardly rests at its start, as its path rises by under 0.05 eV, on the band or in the single points.", "no_binding": "The pair falls from its start with hardly any barrier, so that is no resting place.", "substitution_energy_eV": {"r²SCAN": 1.51, "RPBE": 1.15}, "barrier_of_the_host's_own_atom_eV": {"r²SCAN": 2.21, "PBEsol": 2.28, "RPBE": 2.02}, "vacancy's_formation_energy_with_no_guest_eV": {"PBEsol": 2.16, "RPBE": 1.32}, "in_r²SCAN": {"with_no_vacancy": {"distance_from_the_site_Å": 0.3, "neighbours": {"N": {"count": 3, "shortest_Å": 2.0, "mean_Å": 2.17}, "Ta": {"count": 10, "shortest_Å": 2.61, "mean_Å": 3.01}}, "charge_e": 0.04, "volume_Å³": 13.3, "moment_μB": 0.0}, "at_the_start": {"neighbours": {"N": {"count": 3, "shortest_Å": 2.1, "mean_Å": 2.17}, "Ta": {"count": 8, "shortest_Å": 2.79, "mean_Å": 3.12}}, "charge_e": 0.56, "volume_Å³": 12.8, "moment_μB": 0.0, "atoms_near": "N -1.44 0.61 -1.41; N 1.90 0.45 0.91; N 0.89 -2.04 0.19; N 0.05 -0.74 2.55; N -2.26 0.57 1.53; Ta 2.45 0.88 -1.00; N 1.18 0.08 -2.56; Ta 1.36 -1.76 -1.82; Ta -0.65 1.14 2.65; Ta -2.99 -0.02 -0.34; N -0.64 -2.39 -1.92; Ta 1.69 2.43 1.43; Ta 2.93 -1.44 0.54; Ta -1.43 -0.73 -2.97; Ta -1.97 -1.40 2.37; N 1.75 2.86 -0.61; N -0.26 2.99 1.75; Ta 0.95 -2.54 2.22"}}}], "run_times": ["r²SCAN relaxations and elastic bands in our DFT code, for a hop into a vacancy, 8 runs (111 atoms): 28 to 161 s each on one H200.", "searches for lower electronic states, and single points in r²SCAN, PBEsol and RPBE, in our DFT code, 13 runs (111 to 112 atoms): 43 to 142 s each on one H200.", "a search for paths on the learned potential PET-MAD-S 1.6, 4 runs (111 atoms): 48 to 493 s each on 4 vCPUs (AMD EPYC, Intel Xeon).", "r²SCAN relaxations in our DFT code, of a guest on the host's site, 4 runs (112 atoms): 13 to 23 s each on one H200.", "r²SCAN relaxation of an element's crystal in our DFT code, 2 runs (1 atoms): 9 to 11 s each on 8 vCPUs (AMD EPYC).", "PBEsol relaxation of an element's crystal in our DFT code, 2 runs (1 atoms): 7 to 8 s each on 8 vCPUs (AMD EPYC).", "RPBE relaxation of an element's crystal in our DFT code, 2 runs (1 atoms): 8 to 9 s each on 8 vCPUs (AMD EPYC).", "searches for lower electronic states, and single points in r²SCAN, PBEsol and RPBE, in our DFT code, 2 runs (112 atoms): 44 s each on one H100."]}